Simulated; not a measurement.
{"formula": "Na2MgB4N4H20", "space_group": "I4_1/a", "property": "surface energy and band edges", "of": {"face": "(1 1 2)", "terminations": ["H, with 2 H at 1.00 Å, B (out of BH) at 1.23 Å, H (out of NH) at 1.40 Å, half a plane of Na2B2H8 at 1.64 Å, N (out of NH) at 1.87 Å, H (out of BH) at 2.00 Å, H at 2.71 Å, 3 H at 2.88 Å, N2H3 at 3.05 Å and BH2 at 3.49 Å beneath it as cut", "H, with 2 H at 1.00 Å, B (out of BH) at 1.23 Å, H (out of NH) at 1.40 Å, half a plane of Na2B2H8 at 1.64 Å, N (out of NH) at 1.86 Å, H (out of BH) at 2.00 Å, H at 2.71 Å, 3 H at 2.88 Å, N2H3 at 3.05 Å and BH2 at 3.49 Å beneath it as cut"]}, "method": {"name": "r²SCAN on a slab", "program": "dft"}, "notes": ["The cut isn't flat, but goes round some atoms.", "The slab's two sides differ, so its energy and stress are their means, and any pair of numbers is in the order of the terminations.", "The slab is bare and stoichiometric. A learned potential (PET-OMat) chose its cut and starting positions, from which r²SCAN relaxed it, with its middle held.", "The remaining notes are on the crystal's structure and ground state.", "The gap in r²SCAN is typically 20 to 30% too narrow, by our tests."], "caution": "Some of these results are doubtful; see the notes after them.", "structure": {"origin_choice": 2, "cell": {"a": 9.368, "c": 12.299}, "sites": [["Na", "8c", 0, 0, 0], ["Mg", "4b", 0, 0.25, 0.625], ["B", "16f", 0.0444, 0.0049, 0.2288], ["N", "16f", 0.1302, 0.3769, 0.7221], ["H", "16f", -0.0115, 0.4081, 0.2992], ["H", "16f", 0.0675, 0.0831, 0.4646], ["H", "16f", 0.0653, 0.0417, 0.8122], ["H", "16f", 0.1126, 0.0684, 0.158], ["H", "16f", 0.1612, 0.0302, 0.5667]], "relaxed_in": "r²SCAN", "starting_structure": "a measured one from the Crystallography Open Database", "slab": {"atoms": 186, "thickness_A": 13.5, "surface_cell": {"a": 9.04, "b": 13.25, "gamma": 90.0}}}, "values": {"mean_surface_energy_J_per_m2": null, "ionisation_energy_eV": null, "electron_affinity_eV": null}, "ground_state": {"method": "r²SCAN", "program": "dft", "energy_above_hull_meV_per_atom": 37, "magnetic_order": "none"}, "notes_on_the_results": {"notes": ["More than 3.5 Å below the face, neighbouring atoms move 0.9 Å against each other as the slab relaxes, so it may no longer be a piece of this crystal. So its figures are unreliable, and none is given as a value.", "The cut breaks 13.4 Na–H (2.30 to 2.42 Å) bonds per nm², besides 3.3 Na–H (2.75 Å) contacts, for the two new faces together."], "on_the_method": {"known_error": "None applies, since it gives no value."}}, "run_times": {"this_property": ["The learned potential PET-OMat, first guess at the structure, which DFT may not use (62 atoms): 14 s on 4 vCPUs (AMD EPYC).", "The learned potential PET-OMat, screening and relaxations of candidate slabs, 9 runs: from 10 s (at most 128 atoms) to 22 min (at most 128 atoms, 1 face) on 16 vCPUs (AMD EPYC), summing to 92 min.", "r²SCAN single point, 23 runs: from 9 s (62 atoms, 36 k-points) to 17 min (310 atoms, 24 k-points, cell with vacuum) on 16 vCPUs (AMD EPYC), summing to 74 min.", "r²SCAN relaxation in a fixed cell, 3 runs (4 k-points, cell with vacuum): from 66 s (186 atoms, 8 steps) to 2.2 min (310 atoms, 10 steps) on 16 vCPUs (AMD EPYC), summing to 5.4 min.", "r²SCAN single point with band energies (310 atoms, 6 k-points, bands at 12 k-points, cell with vacuum): 2.9 min on 16 vCPUs (AMD EPYC).", "r²SCAN single point with band energies, 2 runs (62 atoms, bands at 1 k-point): 8 s (2×2×2 k-mesh) and 9 s (16 k-points) on 4 vCPUs (AMD EPYC).", "HSE06 single point with band energies (62 atoms, 2×2×2 k-mesh, bands at 1 k-point): 14 s on 16 vCPUs (AMD EPYC).", "Together these used 47 vCPU-hours.", "These runs were for 7 cuts of its faces together."]}}